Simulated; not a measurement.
{"series": "recombinative desorption, as the face changes (reaction: F* + H* → HF(g); crystal: Ge; cover of the other sites: none)", "what_changes": "the face", "about": "These values are gathered from the members' own records, and the series may have further members that aren't given here. A pair of members is compared in the methods that have both. The methods disagree on it if two put it in opposite orders, each by more than any stated margin, and it's otherwise too close to tell if one is within that margin. Signs are counted likewise. A percentage is null where the mean size is within the margin. Agreement between methods doesn't show that they're right.", "quantities": [{"quantity": "the barrier from the lowest earlier minimum on the surface to the saddle, in eV", "methods_and_checks": ["Plane-wave PAW DFT on slabs in the DFT code, with no zero-point terms. A learned potential proposed the structures, r²SCAN+rVV10 converged them, and any other method is a single point on those. This sort of step missed our check against measurements. Against 6 measured barriers to the desorption of H₂ from Si, Ge and diamond, and of HCl and HBr from Ge, with zero-point terms added and the lowest of our mechanisms for each, r²SCAN+rVV10 was off by 0.33 eV on average (15% of their mean size), and too high in 4. On the same structures the error was 0.34 eV (15%) in HSE06-D3(BJ), 0.43 eV (19%) in rev-vdW-DF2, 0.49 eV (21%) in RPBE. Of 8 differences over 0.3 eV between those cases, r²SCAN+rVV10 had the right sign in 8, and was off by 0.63 eV (39%) on average. Most of the references rest on desorption peaks with an assumed prefactor, and are uncertain by about 15%. The largest misses, on diamond, are each for one mechanism. RPBE has no dispersion term, so can put a state that dispersion binds, as it does a large adsorbed molecule, far too high. The methods' agreement is therefore also counted without it."], "members": [{"member": "(001)-2×1, at the two atoms of one dimer (Ge–F and Ge–H)", "r²SCAN+rVV10": 1.69, "HSE06-D3(BJ)": 1.73, "rev-vdW-DF2": 1.47, "RPBE": 1.53}, {"member": "(111)-2×2 with adatoms, at an adatom and the nearest rest atom (Ge–F and Ge–H)", "r²SCAN+rVV10": 1.36, "HSE06-D3(BJ)": 1.46, "rev-vdW-DF2": 1.11, "RPBE": 1.29}], "agreement": {"margin": 0.03, "all methods but RPBE": {"on_each_member's_sign": {"agree": 2, "disagree": 0}, "on_each_pair's_order": {"agree": 1, "disagree": 0}}, "all methods": {"on_each_member's_sign": {"agree": 2, "disagree": 0}, "on_each_pair's_order": {"agree": 1, "disagree": 0}}, "HSE06-D3(BJ) against r²SCAN+rVV10": {"on_each_member's_sign": {"agree": 2, "disagree": 0}, "on_each_pair's_order": {"agree": 1, "disagree": 0}, "mean_difference": 0.07, "mean_absolute_difference_as_percent_of_the_mean_size": 4.6, "mean_absolute_difference_in_changes_between_members_as_percent_of_their_mean_size": 18.2}, "rev-vdW-DF2 against r²SCAN+rVV10": {"on_each_member's_sign": {"agree": 2, "disagree": 0}, "on_each_pair's_order": {"agree": 1, "disagree": 0}, "mean_difference": -0.235, "mean_absolute_difference_as_percent_of_the_mean_size": 15.4, "mean_absolute_difference_in_changes_between_members_as_percent_of_their_mean_size": 9.1}, "RPBE against r²SCAN+rVV10": {"on_each_member's_sign": {"agree": 2, "disagree": 0}, "on_each_pair's_order": {"agree": 1, "disagree": 0}, "mean_difference": -0.115, "mean_absolute_difference_as_percent_of_the_mean_size": 7.5, "mean_absolute_difference_in_changes_between_members_as_percent_of_their_mean_size": 27.3}}}, {"quantity": "the largest rise on the whole way from the reactants to the products, any desorption included, in eV", "methods_and_checks": ["Plane-wave PAW DFT on slabs in the DFT code, with no zero-point terms. A learned potential proposed the structures, r²SCAN+rVV10 converged them, and any other method is a single point on those. This sort of step missed our check against measurements. Against 6 measured barriers to the desorption of H₂ from Si, Ge and diamond, and of HCl and HBr from Ge, with zero-point terms added and the lowest of our mechanisms for each, r²SCAN+rVV10 was off by 0.33 eV on average (15% of their mean size), and too high in 4. On the same structures the error was 0.34 eV (15%) in HSE06-D3(BJ), 0.43 eV (19%) in rev-vdW-DF2, 0.49 eV (21%) in RPBE. Of 8 differences over 0.3 eV between those cases, r²SCAN+rVV10 had the right sign in 8, and was off by 0.63 eV (39%) on average. Most of the references rest on desorption peaks with an assumed prefactor, and are uncertain by about 15%. The largest misses, on diamond, are each for one mechanism. RPBE has no dispersion term, so can put a state that dispersion binds, as it does a large adsorbed molecule, far too high. The methods' agreement is therefore also counted without it."], "members": [{"member": "(001)-2×1, at the two atoms of one dimer (Ge–F and Ge–H)", "r²SCAN+rVV10": 1.69, "HSE06-D3(BJ)": 1.73, "rev-vdW-DF2": 1.47, "RPBE": 1.53}, {"member": "(111)-2×2 with adatoms, at an adatom and the nearest rest atom (Ge–F and Ge–H)", "r²SCAN+rVV10": 1.36, "HSE06-D3(BJ)": 1.46, "rev-vdW-DF2": 1.11, "RPBE": 1.29}], "agreement": {"margin": 0.03, "all methods but RPBE": {"on_each_member's_sign": {"agree": 2, "disagree": 0}, "on_each_pair's_order": {"agree": 1, "disagree": 0}}, "all methods": {"on_each_member's_sign": {"agree": 2, "disagree": 0}, "on_each_pair's_order": {"agree": 1, "disagree": 0}}, "HSE06-D3(BJ) against r²SCAN+rVV10": {"on_each_member's_sign": {"agree": 2, "disagree": 0}, "on_each_pair's_order": {"agree": 1, "disagree": 0}, "mean_difference": 0.07, "mean_absolute_difference_as_percent_of_the_mean_size": 4.6, "mean_absolute_difference_in_changes_between_members_as_percent_of_their_mean_size": 18.2}, "rev-vdW-DF2 against r²SCAN+rVV10": {"on_each_member's_sign": {"agree": 2, "disagree": 0}, "on_each_pair's_order": {"agree": 1, "disagree": 0}, "mean_difference": -0.235, "mean_absolute_difference_as_percent_of_the_mean_size": 15.4, "mean_absolute_difference_in_changes_between_members_as_percent_of_their_mean_size": 9.1}, "RPBE against r²SCAN+rVV10": {"on_each_member's_sign": {"agree": 2, "disagree": 0}, "on_each_pair's_order": {"agree": 1, "disagree": 0}, "mean_difference": -0.115, "mean_absolute_difference_as_percent_of_the_mean_size": 7.5, "mean_absolute_difference_in_changes_between_members_as_percent_of_their_mean_size": 27.3}}}, {"quantity": "the reaction energy, in eV", "methods_and_checks": ["Plane-wave PAW DFT on slabs in the DFT code, with no zero-point terms. A learned potential proposed the structures, r²SCAN+rVV10 converged them, and any other method is a single point on those. This sort of step missed our check against measurements. Against 6 measured barriers to the desorption of H₂ from Si, Ge and diamond, and of HCl and HBr from Ge, with zero-point terms added and the lowest of our mechanisms for each, r²SCAN+rVV10 was off by 0.33 eV on average (15% of their mean size), and too high in 4. On the same structures the error was 0.34 eV (15%) in HSE06-D3(BJ), 0.43 eV (19%) in rev-vdW-DF2, 0.49 eV (21%) in RPBE. Of 8 differences over 0.3 eV between those cases, r²SCAN+rVV10 had the right sign in 8, and was off by 0.63 eV (39%) on average. Most of the references rest on desorption peaks with an assumed prefactor, and are uncertain by about 15%. The largest misses, on diamond, are each for one mechanism. RPBE has no dispersion term, so can put a state that dispersion binds, as it does a large adsorbed molecule, far too high. The methods' agreement is therefore also counted without it."], "members": [{"member": "(001)-2×1, at the two atoms of one dimer (Ge–F and Ge–H)", "r²SCAN+rVV10": 1.63, "HSE06-D3(BJ)": 1.43, "rev-vdW-DF2": 1.24, "RPBE": 1.02}, {"member": "(111)-2×2 with adatoms, at an adatom and the nearest rest atom (Ge–F and Ge–H)", "r²SCAN+rVV10": 1.2, "HSE06-D3(BJ)": 1.12, "rev-vdW-DF2": 0.87, "RPBE": 0.74}], "agreement": {"margin": 0.03, "all methods but RPBE": {"on_each_member's_sign": {"agree": 2, "disagree": 0}, "on_each_pair's_order": {"agree": 1, "disagree": 0}}, "all methods": {"on_each_member's_sign": {"agree": 2, "disagree": 0}, "on_each_pair's_order": {"agree": 1, "disagree": 0}}, "HSE06-D3(BJ) against r²SCAN+rVV10": {"on_each_member's_sign": {"agree": 2, "disagree": 0}, "on_each_pair's_order": {"agree": 1, "disagree": 0}, "mean_difference": -0.14, "mean_absolute_difference_as_percent_of_the_mean_size": 9.9, "mean_absolute_difference_in_changes_between_members_as_percent_of_their_mean_size": 27.9}, "rev-vdW-DF2 against r²SCAN+rVV10": {"on_each_member's_sign": {"agree": 2, "disagree": 0}, "on_each_pair's_order": {"agree": 1, "disagree": 0}, "mean_difference": -0.36, "mean_absolute_difference_as_percent_of_the_mean_size": 25.4, "mean_absolute_difference_in_changes_between_members_as_percent_of_their_mean_size": 14.0}, "RPBE against r²SCAN+rVV10": {"on_each_member's_sign": {"agree": 2, "disagree": 0}, "on_each_pair's_order": {"agree": 1, "disagree": 0}, "mean_difference": -0.535, "mean_absolute_difference_as_percent_of_the_mean_size": 37.8, "mean_absolute_difference_in_changes_between_members_as_percent_of_their_mean_size": 34.9}}}]}